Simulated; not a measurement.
{"formula": "WCo2Ni", "space_group": "P4/mmm", "property": "relaxed structure and formation energy", "method": {"name": "r²SCAN", "program": "dft", "known_error": "On magnetic metals in our tests, it missed measured formation enthalpies by 0.08 eV per atom and volumes by 2% on average. Its competing phases and elements may have used any of our builds. Put on one zero, their energies agreed within 0.13 meV per atom in nine of ten, but about one magnetic run in fifty ended in another state."}, "notes": ["A learned potential took the relaxation's first steps, and DFT finished it. No distortion of lower symmetry was looked for, except any that an order of spins or orbitals brings, so the crystal may be unstable against one.", "The values with spin–orbit coupling rest on a further run, with no atom moved and the spins started along c. All the others leave it out.", "The hull is built from a list of measured and predicted phases of these elements, in the same method. Most of those were relaxed by a learned potential and then loosely by DFT, which in a few left the potential's cell as it was.", "In our tests the cohesive energies of 22 transition metals missed by 0.4 eV per atom on average, and a compound carries its elements' errors in proportion.", "The states at the Fermi level are averaged over about 0.1 eV.", "The formation energy is relative to bcc W, ferromagnetic fcc Co (lower in r²SCAN than its usual form) and ferromagnetic fcc Ni.", "Our list of phases has no other structure of this formula, so none was compared.", "r²SCAN puts the magnetic metals Cr, Fe and Co too low in energy beside many of their compounds, so one that has been made can seem unstable, most of all where that element is among its competing phases. In our tests, the formation energies of CoSb, Co₂P, Zr₂Co, HfCo₂, FeGe, FeSi and Cr₃Si lay about 0.1 to 0.2 eV per atom above measured ones, but those of Pt's alloys with Cr or Fe (CrPt₃, FePt, FePt₃ and Fe₃Pt) lay about as far below.", "r²SCAN can give a metal moments that are too large, or that the real one lacks, and can choose the wrong order."], "values": {"formation_energy_eV_per_atom": 0.126, "energy_above_hull_meV_per_atom": 149, "cohesive_energy_eV_per_atom": 5.39, "band_gap_eV": 0.0, "states_at_fermi_level_per_eV_per_atom": 0.44, "unenhanced_sommerfeld_coefficient_mJ_per_K2_per_mol_of_atoms": 1.04, "density_g_per_cm3": 13.0, "volume_Å3_per_atom": 11.51, "magnetic_order": "antiferromagnetic", "kind_of_order_is_decided_in_this_method": true, "net_moment_μB_per_formula_unit": 0.0, "formation_energy_with_spin_orbit_eV_per_atom": 0.13, "band_gap_with_spin_orbit_eV": 0.0, "states_at_fermi_level_with_spin_orbit_per_eV_per_atom": 0.45, "dimensions_of_bonding": 3, "is_polar": false, "nearest_neighbours_Å": {"Co–Ni": 2.52, "W–Co": 2.52}, "neighbours": {"W": "8 Co at 2.52 Å and 4 Ni at 2.57 Å [cuboctahedron]", "Co": "4 W at 2.52 Å, 4 Ni at 2.52 Å and 4 Co at 2.57 Å [cuboctahedron]", "Ni": "8 Co at 2.52 Å and 4 W at 2.57 Å [cuboctahedron]"}, "shortest_distances_of_other_pairs_Å": {"W–W": 3.47, "Ni–Ni": 3.47}, "lowest_mixture_of_other_formulas": [{"formula": "Co", "share_of_atoms": 0.5}, {"formula": "WNi3", "space_group": "Pmmn", "share_of_atoms": 0.333, "formation_energy_eV_per_atom": -0.068, "structure_is_by_analogy": true}, {"formula": "W", "share_of_atoms": 0.167}], "energy_above_that_mixture_meV_per_atom": 149}, "structure": {"cell": {"a": 3.639, "c": 3.475}, "sites": [["W", "1a", 0, 0, 0], ["Co", "2e", 0, 0.5, 0.5], ["Ni", "1c", 0.5, 0.5, 0]], "relaxed_in": "r²SCAN", "before_relaxation": {"source": "a calculated one from the Alexandria database", "space_group": "P4/mmm", "cell": {"a": 3.657, "c": 3.515}, "sites": [["W", "1a", 0, 0, 0], ["Co", "2e", 0, 0.5, 0.5], ["Ni", "1c", 0.5, 0.5, 0]]}}, "run_times": {"relaxation_and_ground_state": ["The learned potential PET-OMat, first guess at the structure, which DFT may not use (4 atoms): 5 s on 4 vCPUs (AMD EPYC).", "r²SCAN single point, 11 runs: from 6 s (4 atoms, 768 k-points, light settings) to 26 s (8 atoms, 7×7×7 k-mesh, spin-polarised, light settings) on 4 vCPUs (Intel Xeon), summing to 2.8 min.", "r²SCAN single point (8 atoms, 2,268 k-points, spin-polarised): 31 s on 16 vCPUs (Intel Xeon).", "r²SCAN relaxation, 2 runs (4 atoms): 10 s (784 k-points, 5 steps) and 15 s (800 k-points, 6 steps) on 4 vCPUs (Intel Xeon).", "r²SCAN relaxation, 4 runs: from 11 s (4 atoms, 4,536 k-points, 5 steps) to 37 s (8 atoms, 2,268 k-points, spin-polarised, 4 steps) on 16 vCPUs (Intel Xeon), summing to 89 s.", "r²SCAN single point with band energies (8 atoms, 2,268 k-points, bands at 234 k-points, spin-polarised): 32 s on 16 vCPUs (Intel Xeon).", "r²SCAN single point with density of states (8 atoms, 216 k-points, 1,728-point k-mesh for the density of states, spin-polarised): 17 s on 16 vCPUs (Intel Xeon).", "r²SCAN+SOC single point with density of states (8 atoms, 216 k-points, 1,728-point k-mesh for the density of states): 36 s on 16 vCPUs (Intel Xeon).", "Together these used 68 vCPU-minutes."]}}